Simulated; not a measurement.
{"formula": "Ba2DySbO6", "space_group": "Fm-3m", "property": "point defect", "of": {"defect": "K on Ba's site"}, "method": {"name": "r²SCAN supercell at one k-point, searched from several starting structures in PBEsol, relaxed in VASP, given its energies by single points in our DFT code, corrected for its size, and set against HSE06's band edges", "program": "VASP 6.6.1 for the supercells' structures, with our DFT code for their energies, our DFT code for the band edges and the permittivity, and pydefect 0.10.1 for the correction", "known_error": "Twenty-four acceptors' levels were 0.26 eV from measured ones on average, and mostly too deep, and localised holes were up to 0.8 eV too deep; formation energies were 0.5 eV off for Schottky and Frenkel pairs, nearly all in halides, and a like calculation of neutral oxygen vacancies was 0.8 eV off. All those tests but the oxygen vacancies' had VASP's energies for the supercells, and not our DFT code's. The cells weren't relaxed again in our DFT code, which would usually change the energies only slightly. A capture's relaxation and emission peak are more sensitive to that."}, "notes": ["Charges from +1 to −1 were calculated, in a supercell of 60 atoms whose images lie 10.3 Å apart. There, at one mean-value k-point, away from Γ, VASP relaxed nine defect structures with PBEsol, and then, with r²SCAN, the best at each charge that the defect held. A relaxation stops, often at its first step in the second functional, once it is predicted to gain under 4 meV more in the first or 8 meV in the second, and that gain is counted. One that runs out of steps may have up to 50 meV left. The size correction (after Kumagai and Oba) uses a static permittivity of 22.", "The remaining notes are on the crystal's structure and ground state.", "Dy is calculated as trivalent, with its 4f electrons held in the core, so their moment and levels are left out. Its PAW file is pslibrary's, regenerated with an added f projector that was set by agreement with VASP.", "The gap in r²SCAN is usually too narrow, but the 4f levels that are left out, above all Pr's and Tb's, can really lie inside a wide gap, and make the real one narrower still.", "The ground state's values with spin–orbit coupling are our DFT code's without it, plus the changes that VASP finds in r²SCAN, since our DFT code can't add it with our PAW files that hold 4f electrons in the core."], "caution": "Some of these results are doubtful; see the notes after them.", "structure": {"cell": {"a": 8.434}, "sites": [["Ba", "8c", 0.25, 0.25, 0.25], ["Dy", "4a", 0, 0, 0], ["Sb", "4b", 0.5, 0.5, 0.5], ["O", "24e", 0.2639, 0, 0]], "relaxed_in": "r²SCAN", "starting_structure": "a measured one from the Crystallography Open Database"}, "values": {"host_band_gap_eV": 5.64, "stable_charges": [0, -1], "further_charges_may_be_stable": true, "transition_levels": [{"charges": "0/-1", "above_valence_band_eV": 0.61, "below_conduction_band_eV": 5.02, "kind": "hole localised at the defect"}], "formation_energy_with_fermi_level_at_valence_band_top_eV": {"+1": 1.4, "0": 1.27, "-1": 1.89}, "formation_energy_with_fermi_level_in_mid_gap_eV": -0.93, "growth_for_these_energies": {"favours_the_defect": "most", "chemical_potentials_from_elements_at_0_K_eV": {"K": -1.86, "Ba": -5.49}, "in_equilibrium_with": ["O₂ gas at 1000 K and 1 bar", "solid Dy₃SbO₇ (structure by analogy)", "solid K₃SbO₄ (structure by analogy)"]}, "unpaired_electrons": {"0": 1, "-1": 0}, "capture_of_a_carrier": {"charge_before": 0, "captures": "electron", "zero_phonon_line_eV": 5.02, "relaxation_energy_eV": 1.03, "mean_phonon_energy_meV": 51, "huang_rhys_factor": 20.1, "classical_barrier_to_nonradiative_capture_eV": 3.87, "emission_peak_if_radiative_eV": 3.99, "emission_width_at_300_K_eV": 0.62}}, "ground_state": {"method": "r²SCAN", "program": "our DFT code", "energy_above_hull_meV_per_atom": 0, "magnetic_order_without_4f_moments": "none"}, "notes_on_the_results": {"notes": ["Aligned by the mean electrostatic potential, HSE06's valence-band top lies 0.79 eV below r²SCAN's, and its conduction-band bottom 0.27 eV above r²SCAN's, whose gap is 4.58 eV with the supercell's settings. These values leave out spin–orbit coupling, which hardly changes the ground state's gap. The 4f electrons of Dy are held in the core, so any band edge, level or trapping that they would bring is left out. Unless it is said below, a deep level stays put while those edges move, so its depth changes by that edge's shift.", "The formation energies and levels are from single points in our DFT code with r²SCAN, at the same k-point, on the structures that VASP relaxed: the perfect cell's and the defect's at charges of +1 and −1, and also as the trapped hole distorts it. The elements' energies are our DFT code's too, as the chemical potentials are. The structures, the spins, the orbitals that decide which states count and the relaxation that follows a capture are VASP's. So are r²SCAN's own gap and band edges above, and the energy by which the perfect crystal traps a carrier, which therefore compares only roughly with the energies here. Our DFT code holds the 4f electrons of Dy in the core too, with an f projector that was set by agreement with VASP.", "At the level (0/−1) the hole is localised on a pair of O that were 2.86 Å apart. Its energy is taken from the orbital that it empties, in the distorted cell with that orbital filled, since r²SCAN would spread it out, and moves with the valence-band top from r²SCAN to HSE06. It isn't known whether the defect can turn positive, since no starting structure put a second hole into the first one's distortion.", "At a charge of −1, it has 12 O at 3.03 to 3.06 Å, 4 Dy at 3.61 Å and 4 Sb at 3.66 Å, where Ba had 12 O at 2.98 Å, 4 Dy at 3.65 Å and 4 Sb at 3.65 Å. At a charge of 0 the defect has the localised hole. It is shared by two O, which close from 2.86 to 2.54 Å and hold 42% and 38% of its orbital.", "At a charge of +1 it or the atoms near it can rearrange, but the best such structure that was found misses being stable by 0.12 eV where it comes nearest: it has 12 O at 2.71 to 3.25 Å, where Ba had 12 O at 2.98 Å, and 2 O atoms have moved 0.7 Å towards the defect's site, and two O have formed a bond of 1.55 Å.", "At a charge of 0 the defect can capture an electron from the conduction-band bottom, which frees 5.02 eV. The atoms then move, by 2.4 amu^½ Å in mass-weighted distance, and give 1.03 eV to phonons, so the emission peaks at 3.99 eV. Of that relaxation, 0.38 eV is the correction for the cell's size, mostly for the ions' polarisation beyond it. The motion and its forces are only those within the cell. By the forces that set off that motion, the phonons' mean energy is 51 meV, and so the Huang–Rhys factor is 20. That makes the band 0.54 eV wide at half its height in the cold, and 0.62 eV at 300 K. The two states' parabolas cross 3.9 eV up, which is the classical barrier to capture without light. Any error in HSE06's gap passes into these energies. Stiff modes rule the phonons' mean energy, so the Huang–Rhys factor is a lower bound. The electron is taken from its band's edge, though by this method it first traps itself in this crystal, by 0.63 eV, which would lower the zero-phonon line by as much. In our tests in GaN, this method's emission peaks were 0.15 to 0.9 eV too low.", "By this method a hole also traps itself in the perfect crystal, by 0.37 eV, so no more than the rest of its depth binds it to the defect.", "O₂ is taken as no richer than at 1000 K and 1 bar, and all else is at 0 K. With the Fermi level less than 3.75 eV below the conduction-band bottom its energy is below zero, so it would form until it had pushed the Fermi level back.", "Only the nearest neighbours are listed, so longer bonds may be left out. HSE06 often makes so wide a gap too narrow, by a few tenths of an eV or, in the widest, by over 2 eV, so levels may lie further from one edge or both than is given, and one just inside the true gap may be missed. The edges' error also passes into the formation energies of charged states, and of those with a shallow or localised carrier."]}, "run_times": {"this_property": ["Our DFT code, r²SCAN single point (10 atoms, 4×4×4 k-mesh): 7 s on 4 vCPUs (Intel Xeon Platinum 8488C).", "Our DFT code, HSE06 single point with band energies (10 atoms, 4×4×4 k-mesh, bands at 1 k-point): 17 s on 16 vCPUs (Intel Xeon).", "Our DFT code, r²SCAN single point with band energies (10 atoms, 5×5×5 k-mesh, bands at 4 k-points): 6 s on 4 vCPUs (Intel Xeon).", "Our DFT code, r²SCAN DFPT Γ-point phonons, permittivity and Born charges with their ground state (10 atoms, 4×4×4 k-mesh, 4×4×4 k-mesh for the field's response in a reduced basis, 8×8×8 k-mesh for the sum of the electric susceptibility): 5.1 min on 4 vCPUs (Intel Xeon 6975P-C).", "pydefect, finite-size charge corrections, 16 runs: 2 to 3 s each on 4 vCPUs (AMD EPYC), summing to 37 s.", "Our DFT code, r²SCAN single point, 4 runs (60 atoms, 1 k-point): from 4 s to 47 s (charged cell) on 16 vCPUs (Intel Xeon), summing to 96 s.", "Our DFT code, r²SCAN single point with band energies (10 atoms, 5×5×5 k-mesh, bands at 16 k-points): 5 s on 16 vCPUs (Intel Xeon).", "Its runs, timed or not, include those on the perfect crystal, and any on an element, but not those behind its hull of competing phases."]}}